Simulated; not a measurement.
{"material": "amorphous SiO₂/largely crystalline HfO₂ with an oxide layer of 50% Li and 50% Lu", "family": "dipole layers between amorphous silica and largely crystalline hafnia", "design": {"dopant": "Li", "codopant": "Lu", "share": 50}, "added_cations_1e14_per_cm2": {"Li": 3.63, "Lu": 3.63}, "method": "Learned potentials made this structure. NEP89 quenched the two films, and PET-MAD relaxed them, and then, with every mass set to 25 u, melted the middle of the stack at 5000 K, held it at 3200 K for 4.5 ps, cooled it to 1400 K in 9 ps and then to 100 K, and relaxed it. r²SCAN at 500 eV (PAW, Γ point, dipole correction) then relaxed it for up to 12 steps, towards 0.12 eV/Å. Atoms tagged 0 stayed where the potentials put them, and those tagged 2 moved as one body. The undoped stacks' and crystalline oxides' values were calculated beforehand in the DFT code, with the same PAW files. A threshold shift is the vacuum step of a blank, which is the same stack with a layer of HfO₂, less this stack's.", "check_against_measurements": "This method missed its check: for six elements, differences between mean shifts were 0.32 V off, where 0.25 was allowed and predicting no change gives 0.44. That supports a large change's direction, and not its size. The other quantities are unchecked. No measured shift was compared for Li. No measured shift was compared for Lu.", "limits": "There is no silicon channel, gate metal or fixed charge, and the layer was put at the interface by hand. The potentials have no explicit long-range electrostatics. PET-MAD's energies favour large dipoles more than r²SCAN's do, so it probably exaggerates differences between layers. The slab's free faces can set its gap. The melt's height is fixed by an assumed volume for each oxide, which the added thickness mostly repeats.", "note": "This is one small glass. Its step scatters from glass to glass by 0.6 to 1.2 V, depending on the layer, so only the mean of many is a prediction. A state's shares are as the DFT code divides it among the atoms, and another division would give other shares.", "zero_of_the_shifts": "The blank only adds HfO₂ to HfO₂, which should shift nothing, yet its vacuum step lies 0.26 ± 0.05 V from that of the stack with no layer, for an unknown cause. So the zero of these shifts is unsure by about that much, and those from the blank were mostly more negative than the measured ones.", "threshold_shift_of_all_cells_V": {"mean": -0.632, "standard_error": 0.084, "cells": 128, "mean_from_the_stack_with_no_layer": -0.367}, "r2SCAN": {"vacuum_step_hafnia_less_silica_eV": -0.212, "slab_gap_eV": 4.146, "highest_filled_state_shares": {"O": 0.9, "Si": 0.0, "Hf": 0.05, "Lu": 0.05, "Li": 0.01}, "lowest_empty_state_shares": {"O": 0.67, "Si": 0.21, "Hf": 0.03, "Lu": 0.02, "Li": 0.06}, "threshold_shift_V": -1.613, "largest_force_left_eV_per_angstrom": 1.231, "dopants": {"Li": {"effective_coordination_number": 2.99, "oxygen_bond_angstrom": 1.932, "share_of_its_oxygens_on_Si": 0.62, "share_of_its_oxygens_on_Hf": 0.46}, "Lu": {"effective_coordination_number": 5.22, "oxygen_bond_angstrom": 2.189, "share_of_its_oxygens_on_Si": 0.5, "share_of_its_oxygens_on_Hf": 0.6}}, "Si_O_Si_bridges": 42, "oxygens_on_one_Si": 13, "O_O_bonds": 0}, "structure_from_the_learned_potentials": {"cell_angstrom": [10.5, 10.5, 28.0], "elements": "O Si O O O O O O Si Si O O O Si O O O Si O O Si O O O Si Si O Si Si Si Si O O O O O O Si Si O Si O Si O O O O O Si Si O O O Si O O O Si O O Si O Si O O Si Si O O O O O Hf O O O Hf O O O O O O O O O Hf O Hf O O O O O O O Hf O O O O O Hf O Hf O O O Hf O Hf Hf Hf O O O Hf O Hf Hf O O O Hf Hf O Hf O Hf O O Hf O O O Hf O Hf Hf Hf O Hf O O O O Lu Li Li Li Lu O O O O O Li Lu O Lu", "tags": "1100001100011111010100011011000110001000100101011100010010010101011010002121112222112222121221221112211112122222121211112112212221221111121221111111111111111111", "positions_angstrom": [[7.868, 4.861, 13.666], [0.626, 1.319, 9.282], [7.84, 9.416, 5.695], [8.157, 5.403, 7.485], [1.144, 0.239, 5.942], [3.814, 4.537, 5.682], [7.345, 8.962, 10.291], [4.888, 9.695, 10.243], [5.002, 1.686, 6.218], [2.759, 5.348, 6.645], [5.724, 2.92, 5.472], [2.404, 9.495, 15.393], [5.758, 6.819, 12.472], [2.932, 10.146, 14.042], [6.869, 0.919, 9.678], [5.437, 1.611, 12.597], [7.448, 3.324, 8.993], [8.846, 3.576, 13.415], [1.737, 1.59, 8.064], [1.877, 9.843, 12.783], [8.158, 5.497, 5.857], [0.932, 2.723, 5.744], [3.029, 6.828, 6.064], [9.273, 4.874, 9.891], [8.664, 9.07, 11.437], [9.995, 9.21, 8.748], [9.805, 8.632, 10.208], [10.398, 4.086, 10.758], [6.322, 9.556, 6.261], [4.019, 7.942, 6.679], [8.679, 4.283, 8.535], [5.013, 5.684, 10.11], [8.648, 7.675, 12.251], [1.177, 5.092, 6.544], [6.14, 9.698, 7.879], [0.122, 8.522, 5.699], [0.842, 1.7, 12.744], [4.744, 5.787, 8.541], [5.435, 4.437, 5.926], [9.903, 0.354, 8.797], [4.749, 2.799, 11.806], [5.652, 0.36, 5.601], [0.051, 3.935, 6.322], [3.137, 2.609, 11.976], [9.838, 3.474, 7.717], [5.105, 2.796, 10.208], [8.956, 8.503, 7.735], [1.402, 0.443, 10.464], [0.763, 0.248, 12.021], [6.222, 2.283, 9.135], [4.578, 7.365, 8.116], [5.369, 8.294, 5.847], [9.338, 4.465, 5.368], [4.78, 5.779, 11.79], [8.583, 6.984, 5.457], [2.973, 9.179, 6.589], [0.103, 2.618, 10.082], [1.333, 9.26, 6.546], [5.412, 1.902, 7.763], [1.208, 4.965, 10.832], [9.041, 8.372, 6.113], [4.599, 4.312, 16.429], [1.845, 1.586, 6.444], [7.389, 9.897, 12.522], [5.596, 4.886, 7.488], [2.199, 2.394, 13.315], [6.307, 9.91, 9.478], [3.397, 1.702, 6.035], [9.752, 10.244, 12.018], [3.217, 5.222, 8.228], [0.969, 8.95, 8.102], [6.674, 5.241, 5.228], [6.702, 7.731, 22.346], [7.269, 6.316, 15.621], [0.158, 5.992, 22.72], [9.308, 7.672, 17.185], [5.62, 0.678, 18.571], [10.002, 2.472, 19.101], [2.6, 9.488, 22.767], [5.405, 9.48, 22.716], [2.919, 4.233, 20.943], [0.2, 4.244, 20.756], [4.405, 2.457, 18.912], [9.603, 4.33, 17.075], [2.601, 5.982, 22.761], [8.175, 0.734, 20.955], [6.701, 0.731, 22.343], [7.847, 9.485, 22.773], [8.312, 5.881, 17.37], [0.206, 0.735, 20.759], [6.665, 9.32, 17.905], [0.151, 2.496, 22.71], [2.925, 0.733, 20.952], [3.231, 6.172, 11.98], [5.456, 7.725, 20.758], [8.178, 7.738, 20.962], [8.328, 9.525, 16.71], [1.371, 6.172, 18.406], [6.733, 6.262, 18.485], [5.448, 4.23, 20.75], [2.595, 2.487, 22.762], [7.563, 0.556, 15.505], [3.048, 9.631, 17.258], [4.288, 9.528, 19.141], [7.074, 1.077, 13.582], [0.208, 7.749, 20.767], [1.923, 3.783, 14.062], [8.172, 4.239, 20.95], [4.039, 5.982, 21.233], [7.842, 2.484, 22.761], [9.29, 5.988, 21.246], [1.451, 4.237, 22.339], [8.642, 6.906, 14.047], [5.454, 0.727, 20.755], [2.897, 1.321, 14.341], [5.404, 5.976, 22.712], [5.335, 7.735, 18.602], [7.125, 1.804, 18.077], [0.159, 7.698, 18.702], [6.208, 4.607, 15.226], [5.4, 2.483, 22.709], [1.422, 9.166, 18.337], [4.003, 7.822, 17.162], [1.457, 7.738, 22.35], [1.452, 0.737, 22.344], [8.447, 8.632, 14.983], [4.041, 9.484, 21.238], [7.847, 5.981, 22.771], [9.285, 2.488, 21.236], [4.251, 5.983, 19.121], [0.157, 9.496, 22.73], [4.035, 2.484, 21.232], [7.138, 4.146, 16.963], [1.989, 0.987, 17.699], [4.493, 0.582, 16.934], [8.215, 2.327, 16.445], [9.539, 0.7, 16.989], [6.697, 4.232, 22.338], [0.252, 0.633, 18.604], [9.294, 9.488, 21.25], [2.926, 7.736, 20.955], [0.417, 4.341, 18.585], [1.718, 3.728, 17.269], [9.425, 5.932, 19.165], [9.48, 9.524, 19.12], [8.181, 2.344, 12.61], [5.594, 8.863, 12.128], [3.237, 10.481, 10.188], [3.04, 6.112, 17.606], [0.47, 3.954, 15.66], [5.537, 4.346, 18.536], [9.443, 3.025, 14.816], [5.113, 4.283, 12.422], [4.372, 9.664, 13.562], [6.698, 2.737, 14.933], [10.012, 4.118, 12.354], [2.557, 5.799, 10.137], [3.311, 2.479, 16.892], [10.474, 6.292, 14.22], [1.391, 5.485, 12.934]]}, "structure_after_r2SCAN": {"cell_angstrom": [10.5, 10.5, 28.0], "elements": "O Si O O O O O O Si Si O O O Si O O O Si O O Si O O O Si Si O Si Si Si Si O O O O O O Si Si O Si O Si O O O O O Si Si O O O Si O O O Si O O Si O Si O O Si Si O O O O O Hf O O O Hf O O O O O O O O O Hf O Hf O O O O O O O Hf O O O O O Hf O Hf O O O Hf O Hf Hf Hf O O O Hf O Hf Hf O O O Hf Hf O Hf O Hf O O Hf O O O Hf O Hf Hf Hf O Hf O O O O Lu Li Li Li Lu O O O O O Li Lu O Lu", "tags": "1100001100011111010100011011000110001000100101011100010010010101011010002121112222112222121221221112211112122222121211112112212221221111121221111111111111111111", "positions_angstrom": [[8.069, 4.722, 13.495], [0.694, 1.247, 9.298], [7.84, 9.416, 5.695], [8.157, 5.403, 7.485], [1.144, 0.239, 5.942], [3.814, 4.537, 5.682], [7.546, 9.008, 10.174], [5.072, 9.507, 10.333], [5.002, 1.686, 6.218], [2.759, 5.348, 6.645], [5.724, 2.92, 5.472], [3.026, 9.346, 15.07], [5.784, 6.708, 12.554], [3.633, 10.186, 13.871], [6.818, 0.939, 9.691], [5.606, 1.715, 12.378], [7.448, 3.324, 8.993], [9.025, 3.403, 13.275], [1.737, 1.59, 8.064], [2.671, 9.931, 12.496], [8.158, 5.497, 5.857], [0.932, 2.723, 5.744], [3.029, 6.828, 6.064], [9.325, 4.833, 9.888], [8.908, 9.059, 11.481], [9.995, 9.21, 8.748], [9.922, 8.604, 10.199], [10.515, 4.041, 10.668], [6.322, 9.556, 6.261], [4.019, 7.942, 6.679], [8.679, 4.283, 8.535], [5.105, 5.74, 10.093], [8.435, 7.609, 12.095], [1.177, 5.092, 6.544], [6.14, 9.698, 7.879], [0.122, 8.522, 5.699], [1.084, 1.429, 12.892], [4.744, 5.787, 8.541], [5.435, 4.437, 5.926], [9.903, 0.354, 8.797], [4.768, 2.833, 11.673], [5.652, 0.36, 5.601], [0.051, 3.935, 6.322], [3.176, 2.517, 11.86], [9.838, 3.474, 7.717], [5.072, 2.92, 10.082], [8.956, 8.503, 7.735], [1.5, 0.352, 10.44], [1.164, 0.042, 12.061], [6.213, 2.3, 9.113], [4.578, 7.365, 8.116], [5.369, 8.294, 5.847], [9.338, 4.465, 5.368], [4.778, 5.798, 11.748], [8.583, 6.984, 5.457], [2.973, 9.179, 6.589], [0.182, 2.552, 10.068], [1.333, 9.26, 6.546], [5.412, 1.902, 7.763], [1.316, 4.937, 10.682], [9.041, 8.372, 6.113], [4.937, 4.238, 16.303], [1.845, 1.586, 6.444], [7.834, 10.009, 12.343], [5.596, 4.886, 7.488], [2.413, 2.277, 13.287], [6.391, 9.894, 9.472], [3.397, 1.702, 6.035], [10.324, 9.713, 12.285], [3.217, 5.222, 8.228], [0.969, 8.95, 8.102], [6.674, 5.241, 5.228], [7.194, 7.55, 22.104], [7.588, 6.216, 15.464], [0.65, 5.811, 22.477], [9.745, 7.517, 16.911], [6.06, 0.51, 18.352], [10.441, 2.29, 18.871], [3.092, 9.307, 22.524], [5.897, 9.299, 22.473], [3.411, 4.052, 20.7], [0.691, 4.063, 20.514], [4.825, 2.272, 18.698], [10.017, 4.178, 16.874], [3.093, 5.802, 22.518], [8.667, 0.553, 20.713], [7.193, 0.55, 22.1], [8.339, 9.304, 22.53], [8.749, 5.731, 17.153], [0.698, 0.554, 20.517], [7.12, 9.179, 17.719], [0.643, 2.315, 22.468], [3.416, 0.552, 20.709], [3.251, 6.281, 11.85], [5.948, 7.544, 20.515], [8.669, 7.557, 20.719], [8.741, 9.382, 16.506], [1.818, 5.987, 18.091], [7.206, 6.094, 18.305], [5.94, 4.049, 20.508], [3.087, 2.306, 22.519], [7.85, 0.426, 15.375], [3.534, 9.437, 17.012], [4.73, 9.348, 18.885], [7.084, 0.971, 13.502], [0.699, 7.568, 20.524], [2.11, 3.667, 14.007], [8.663, 4.058, 20.707], [4.531, 5.801, 20.991], [8.334, 2.304, 22.519], [9.781, 5.807, 21.003], [1.943, 4.056, 22.097], [8.832, 6.802, 13.874], [5.946, 0.546, 20.512], [3.366, 1.322, 14.252], [5.896, 5.795, 22.469], [5.8, 7.543, 18.375], [7.503, 1.759, 17.955], [0.621, 7.513, 18.437], [6.501, 4.508, 15.07], [5.892, 2.302, 22.466], [1.87, 8.964, 18.018], [4.499, 7.637, 16.903], [1.949, 7.557, 22.107], [1.944, 0.556, 22.102], [8.665, 8.529, 14.753], [4.532, 9.303, 20.996], [8.339, 5.8, 22.528], [9.776, 2.307, 20.994], [4.719, 5.81, 18.887], [0.649, 9.315, 22.488], [4.527, 2.303, 20.989], [7.546, 4.027, 16.713], [2.437, 0.773, 17.427], [4.961, 0.414, 16.69], [8.539, 2.155, 16.256], [9.933, 0.571, 16.757], [7.189, 4.051, 22.096], [0.695, 0.468, 18.348], [9.785, 9.307, 21.008], [3.417, 7.555, 20.712], [0.85, 4.168, 18.352], [2.091, 3.459, 17.046], [9.886, 5.779, 18.921], [9.951, 9.353, 18.858], [8.327, 2.178, 12.529], [6.146, 8.67, 12.034], [3.417, 10.218, 10.566], [3.548, 5.898, 17.344], [0.808, 3.611, 15.536], [6.01, 4.145, 18.329], [9.679, 2.92, 14.666], [5.012, 4.297, 12.363], [5.202, 9.891, 13.556], [6.889, 2.595, 14.806], [10.227, 3.977, 12.274], [2.458, 6.115, 10.046], [3.75, 2.299, 16.685], [10.703, 6.375, 13.955], [1.546, 5.348, 12.818]]}, "run_times": ["melt and quench of 2 cells with the learned potential PET-MAD, 64 runs (160 atoms): 1,886 to 5,383 s each on 4 vCPUs (AMD EPYC, Intel Xeon).", "r²SCAN relaxation, 128 runs (160 atoms): 102 to 1,441 s each on 16 vCPUs (AMD EPYC, Intel Xeon).", "HSE06 single point, 4 runs (160 atoms): 375 to 519 s each on 16 vCPUs (AMD EPYC)."]}